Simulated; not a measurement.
{"formula": "KNiNpSe3", "space_group": "P2_1/m", "property": "magnetic ground state among collinear orders", "method": {"name": "r²SCAN+rVV10", "program": "dft", "known_error": "On compounds of Ce, Yb and the actinides in our tests, it told rightly whether a magnet has a net moment or is an antiferromagnet in 29 of 41, and gave moments to 30 of 43 that have no magnetic order."}, "notes": ["The moments are spins alone, and a site's is that within a sphere whose radius is about 0.4 of its atom's shortest bond.", "A label such as Se1 counts that element's sites, in the structure's order.", "The values with spin–orbit coupling rest on a further run, with no atom moved and the spins started along c. All the others leave it out. A small change in an actinide's spin doesn't show that the coupling matters little.", "A partly filled 5f shell has several states in r²SCAN, and a calculation can end in one that is up to 0.1 eV per atom above the lowest, with another gap and another ranking of the magnetic orders.", "The moments on neptunium are the spins alone, without the orbital moment, which opposes the spin and is usually as large or larger. The real moments on neptunium, and their order, may be quite different, or they may vanish.", "The fillings of the 5f orbitals in these states weren't compared, so some of the difference between them may not be a coupling of the spins.", "Plain r²SCAN's moments in the antiferromagnetic metals that we tested were about right where the measured ones are large, but 1 to 2 μB too high where those are about 2 μB or less. Plain r²SCAN also gives moments, small or large, to many metals that have no magnetic order.", "r²SCAN puts the filled 5f levels of neptunium too high and the empty ones too low, which can close a gap.", "Without a U, r²SCAN+rVV10 can turn an insulating sulfide or selenide with moments into a metal, as r²SCAN did GaV₄S₈ in our tests, though most such metals had no gap in HSE06 either."], "caution": "Some of these results are doubtful; see the notes after them.", "structure": {"cell": {"a": 9.065, "b": 4.076, "c": 9.271, "beta": 106.31}, "sites": [["K", "2e", 0.1909, 0.25, 0.2315], ["Ni", "2e", 0.0788, 0.25, 0.5855], ["Np", "2e", 0.6738, 0.25, 0.1604], ["Se", "2e", 0.1114, 0.25, 0.853], ["Se", "2e", 0.5501, 0.25, 0.8345], ["Se", "2e", 0.8076, 0.25, 0.4772]], "relaxed_in": "r²SCAN+rVV10", "starting_structure": "a calculated one from the Alexandria database"}, "values": {"magnetic_order": "antiferromagnetic", "kind_of_order_is_decided_in_this_method": false, "net_moment_μB_per_formula_unit": 0.0, "site_moments_μB": {"Ni": [1.12, -1.12], "Np": [3.41, -3.41], "Se1": [0.1, -0.1], "Se2": [0.09, -0.09], "Se3": [0.18, -0.18]}, "with_spin_orbit": {"sizes_of_spin_moments_μB": {"Ni": 1.1, "Np": 3.23, "Se": 0.11}}, "without_it_on_the_same_k_points": {"sizes_of_spin_moments_μB": {"Ni": 1.12, "Np": 3.41, "Se": 0.12}}, "list_of_orders": [{"order": "Ni opposed to Np (spins opposed in none of the Ni–Ni pairs at 2.76 Å, all of the Ni–Np pairs at 3.46 Å, none of the Np–Np pairs at 4.19 Å and all of the Ni–Np pairs at 7.23 Å)", "energy_meV_per_magnetic_atom": -71}, {"order": "the ground state's order (spins opposed in none of the Ni–Ni pairs at 2.76 Å, all of the Ni–Np pairs at 3.46 Å, none of the Np–Np pairs at 4.19 Å and none of the Ni–Np pairs at 7.23 Å)", "energy_meV_per_magnetic_atom": -69}, {"order": "spins opposed in none of the Ni–Ni pairs at 2.76 Å, all of the Ni–Np pairs at 3.46 Å, all of the Np–Np pairs at 4.19 Å and none of the Ni–Np pairs at 7.23 Å", "energy_meV_per_magnetic_atom": -64}, {"order": "spins opposed in all of the Ni–Ni pairs at 2.76 Å, all of the Ni–Np pairs at 3.46 Å, none of the Np–Np pairs at 4.19 Å and none of the Ni–Np pairs at 7.23 Å (0.9 μB on Ni)", "energy_meV_per_magnetic_atom": -1.9}, {"order": "parallel spins", "energy_meV_per_magnetic_atom": 0}]}, "ground_state": {"method": "r²SCAN+rVV10", "program": "dft", "energy_above_hull_meV_per_atom": 43}, "notes_on_the_results": {"notes": ["By their coarse meshes of k-points, the list's energies can be several meV off.", "The magnetic order is undecided, since the lowest states are too close to rank with confidence. One of them has a net moment of 2.0 μB per formula unit, and the values are for another. Spins are parallel out to 2.73 Å, and opposed in all of the Ni–Np pairs at 3.43 Å and in none of the Ni–Ni pairs at 4.08 Å.", "This is the lowest state found from 26 collinear starts. The list's distances and energies, per Ni or Np atom, are from rougher runs with fewer k-points, on the structure relaxed from parallel spins. With the two compared states relaxed and with the full k-points, this state lies 71 meV per Ni or Np atom below parallel spins. The order that is lowest in the list ends 0.6 meV per Ni or Np atom above this one. The list leaves out further states, from −64 up."]}}